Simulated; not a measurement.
{"formula": "Ba2PdZn6Al", "space_group": "R-3m", "property": "orbital make-up of the electronic states", "method": {"name": "r²SCAN, with Löwdin's projections of the states", "program": "our DFT code", "known_error": "In our tests on 61 crystals, our DFT code and VASP agreed within 0.05 eV on a centre and 1 point on a share nine times in ten, but another choice of orbitals often changes a share by 10 to 60% of itself, and typically moves a centre by 0.1 eV, or by 0.3 for an early metal's d and 0.7 for a metal's p."}, "notes": ["Our DFT code projects the states on free atoms' orbitals, made orthogonal by Löwdin's method, and our own script averages over energy, so counts and shares are approximate.", "A shell's centre is the mean energy of the middle 80% of its filled states, over all its element's atoms, and its marks are the means around their 10% and 90% points. Its count includes its share of the bonds, so a formally empty shell has one too.", "In our tests against measurement (in arXiv:1505.05245 and arXiv:2007.11150), r²SCAN put the d states of Zn and Cd 1.6 to 3.2 eV too high.", "Energies are from the Fermi level, and states are counted down to −12 eV, or −17 for Ba 5p, Zn 3d and Al 3p. A shell may have gaps between its marks, so its centre is a mean and needn't be a level. Weight in a distant band can pull a mark far out, and the centre too.", "Densities of states are of both spins, and are converged to about 5%, except beside narrow peaks and in dips. Those at the Fermi level are averaged over about 0.1 eV, so beside a steep edge they take in its tail.", "The empty d shell of Ba is projected on for the shares, and not for the counts.", "The d shell of Ba is wide enough to take in part of the neighbours' states, so its weight at the Fermi level can be too high.", "These states are calculated without spin–orbit coupling, which would split Ba 5p."], "caution": "Some of these results are doubtful; see the notes after them.", "structure": {"cell": {"a": 6.64, "c": 17.684}, "sites": [["Ba", "6c", 0, 0, 0.2061], ["Pd", "3a", 0, 0, 0], ["Zn", "18h", 0.1319, 0.8681, 0.6204], ["Al", "3b", 0, 0, 0.5]], "relaxed_in": "r²SCAN", "starting_structure": "a calculated one from the Alexandria database"}, "values": {"filled_shells": {"Ba 5p": {"electrons_per_atom": 6.0, "centre_eV": -14.04, "lower_mark_eV": -14.3, "upper_mark_eV": -13.9}, "Pd 4d": {"electrons_per_atom": 9.6, "centre_eV": -3.46, "lower_mark_eV": -5.1, "upper_mark_eV": -2.5}, "Zn 3d": {"electrons_per_atom": 10.0, "centre_eV": -7.47, "lower_mark_eV": -7.9, "upper_mark_eV": -7.1}, "Al 3p": {"electrons_per_atom": 3.6, "centre_eV": -2.53, "lower_mark_eV": -6.8, "upper_mark_eV": -0.4}}, "states_at_the_fermi_level_per_eV_per_atom": 0.48, "mean_states_per_eV_per_atom_in_ranges_from_the_fermi_level": {"−1.5 to 0 eV": 0.41, "−0.3 to 0 eV": 0.59, "0 to 0.3 eV": 0.54, "0 to 1.5 eV": 0.4}, "shares_at_the_fermi_level_percent": {"Ba 5d": 36, "Al 3p": 11, "Pd 4d": 4, "Zn 3d": 1, "the rest": 49}, "states_at_the_fermi_level_per_eV_per_atom_of_its_element": {"Ba 5d": 0.86, "Pd 4d": 0.18, "Zn 3d": 0.008, "Al 3p": 0.52}}, "ground_state": {"method": "r²SCAN", "program": "our DFT code", "energy_above_hull_meV_per_atom": 75, "magnetic_order": "none"}, "notes_on_the_results": {"notes": ["Within 1.5 eV of the Fermi level the density of states, per eV and atom and averaged over about 0.1 eV, is highest (0.75) at −0.25 eV. It stays above half of that from −0.42 to +0.33 eV. Within 1.5 eV of the Fermi level it is lowest (0.23) at −0.55 eV.", "The rest of the states lies in shells that aren't named, such as most elements' outer s, or in no orbital, as between the atoms. At the Fermi level it is so large that the named shells are a poor description. Most metals' empty p shells aren't projected on, so their neighbours' counts and shares take in part of that weight."]}, "run_times": {"this_property": ["Our DFT code, r²SCAN single point with density of states, 2 runs (10 atoms, 7×7×7 k-mesh, 12×12×12 k-mesh for the density of states): 27 to 42 s each on 16 vCPUs (Intel Xeon).", "Of these, the runs added for the analysis of the shells (methods run: r²SCAN) used 7.2 vCPU-minutes.", "Of these, the runs added for the analysis of the Fermi level (methods run: r²SCAN) used 11 vCPU-minutes.", "A calculation may also rest on runs that weren't added for it."]}}